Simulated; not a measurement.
{"formula": "BaTm2O4", "space_group": "Pnma", "property": "refractive index and optical absorption", "method": {"name": "r²SCAN by independent particles, moved to HSE06's gap, without excitons, local fields, phonons or spin–orbit coupling", "program": "our DFT code"}, "notes": ["The 4f electrons of Tm are held in the core, so every transition from or to them is missing, and the real crystal can absorb light below these onsets.", "The remaining notes are on the crystal's structure and ground state.", "Tm is calculated as trivalent, with its 4f electrons held in the core, so their moment and levels are left out. Its PAW file is pslibrary's, regenerated with an added f projector that was set by agreement with VASP.", "Tm's empty 4f level may really lie below the conduction band, and narrow the gap.", "The gap in r²SCAN is usually too narrow, unless a real 4f level lies inside it."], "caution": "The crystal's structure or ground state is in some doubt; see the notes after the results.", "structure": {"cell": {"a": 10.304, "b": 3.39, "c": 11.943}, "sites": [["Ba", "4c", 0.2466, 0.25, 0.1497], ["Tm", "4c", 0.0725, 0.25, 0.3894], ["Tm", "4c", 0.0781, 0.25, 0.892], ["O", "4c", 0.0695, 0.25, 0.5737], ["O", "4c", 0.2908, 0.25, 0.8453], ["O", "4c", 0.3866, 0.25, 0.5176], ["O", "4c", 0.4808, 0.25, 0.2828]], "relaxed_in": "r²SCAN", "starting_structure": "a calculated one from the Materials Project"}, "values": {"refractive_index_at_long_wavelengths": 1.94, "electronic_permittivity": 3.77, "refractive_index_at_589_nm": 1.97, "refractive_index_at_589_nm_by_polarisation": {"along a": 1.96, "along b": 1.99, "along c": 1.97}, "birefringence_at_long_wavelengths": 0.021, "birefringence_at_589_nm": 0.023, "abbe_number": 45, "onset_of_direct_absorption_at_1_per_μm_eV": 5.47, "onset_above_band_gap_eV": 0.66, "onset_of_direct_absorption_at_10_per_μm_eV": 6.67, "direct_absorption_at_589_nm_per_μm": 0, "efficiency_of_an_ideal_solar_cell_0.5_μm_thick_by_direct_absorption_percent": 0.0}, "ground_state": {"method": "r²SCAN", "program": "our DFT code", "energy_above_hull_meV_per_atom": 0, "magnetic_order_without_4f_moments": "none"}, "notes_on_the_results": {"notes": ["Every transition is moved up by 0.96 eV, which makes the least direct gap 4.81 eV, as in HSE06. That is also its band gap.", "The transition across r²SCAN's least direct gap, at Γ, is forbidden or nearly so: its Kane energy 2|p|²/m is under 0.01 eV. The first transition at that point whose mean Kane energy is 1 eV or more lies 1.14 eV higher.", "Direct absorption that is under 1 per μm, but can still matter in a thick piece, begins at the least direct gap of 4.81 eV.", "Some polarisation reaches 1 per μm at 5.41 eV, and at 5.58 eV all of them do, a spread of 0.16 eV. By axis, it is first reached at 5.58 eV along a, 5.46 eV along b and 5.41 eV along c.", "Up to 12 eV, the mean ε₂, smoothed, has a peak of 5.5 at 8.9 eV.", "The onsets share the error of HSE06's gap. In our tests on crystals other than halides to which it gave 4 to 6 eV, HSE06 missed 14 measured band gaps by 0.4 eV on average, nearly always too narrow, and 28 edges of absorption by as much, either way.", "The remaining notes are on the crystal's structure and ground state.", "Learned potentials relaxed some other structures of this formula and put them higher, and DFT didn't calculate them, so one may still be lower."], "on_the_method": {"known_error": "We have no test with 4f electrons held in the core, and in our tests on 54 other crystals with direct gaps over 1.2 eV, it missed the refractive index measured below the gap by 3% on average."}}, "run_times": {"this_property": ["Our DFT code, HSE06 single point with band energies (28 atoms, 12 k-points, bands at 4 k-points): 2.9 min on 16 vCPUs (AMD EPYC).", "Our DFT code, r²SCAN single point with independent-particle optics, 2 runs (28 atoms, 48 k-points): 52 s (1 k-point for the optics, 110 empty bands) and 18 min (148 empty bands) on 4 vCPUs (AMD EPYC).", "Together these used 2.0 vCPU-hours."]}}